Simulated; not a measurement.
{"step": "Mo((CH3)3CN)2(N(CH3)2)2* → Mo((CH3)3CN)2(CH3NCH2)(N(CH3)2)* + H*", "covered_by": "CO*, 9 in the cell, or 5.4 a nm²", "face": "Mo(321)", "about": "Part of a network of reactions for the thermal atomic layer deposition of Mo on itself. The slab was cut from the crystal at rev-vdW-DF2's lattice (a = 3.149 Å), and is 8.2 Å thick, with its lowest 45% of atoms held. It has narrow (110) terraces, between close-packed steps. In rev-vdW-DF2's tests of this slab with Cl, CO and an adatom, a finer k-mesh than the energies' moved an energy of adsorption by up to 0.02 eV (0.9%), a wider cell (where the site was the same) by 0.010 eV (0.5%), and more held layers by 0.007 eV (0.4%), where the percentages are of those energies' mean size.", "method": "Plane-wave PAW DFT in our DFT code. rev-vdW-DF2 made the structures and vibrations, from starts that learned potentials proposed, and r²SCAN+rVV10, optB88-vdW and RPBE are single points on those structures. optB88-vdW is close kin to rev-vdW-DF2, so their agreement shows little. RPBE has no dispersion, so it binds large fragments too weakly, to the slab and to each other. A star marks what is adsorbed. Energies are electronic, with no zero-point energy unless they say so. PET-MAD ran with D3 dispersion. The slab is Mo99, with its lowest 45 atoms held, in a cell of 1.67 nm² by 27.5 Å, with a dipole correction. Its k-mesh is 2×2 shifted for structures and 2×2 shifted for energies, which are extrapolated from a Gaussian smearing of 0.2 eV. Each energy had a search for lower electronic states. rev-vdW-DF2's also tested for a magnet, and the other methods have spin only where it found one. In a bond or a structure the slab's atoms are marked (s) and the layer's (l), and z is from the slab's highest atom under the layer alone. Atoms count as bonded within 1.22 times the sum of their covalent radii plus 0.1 Å, and hollows of different stacking aren't told apart. Wavenumbers are with the slab held still, so by the reduced mass the stretch of a bond to one of its atoms is too low, by up to about half where that atom is much the lighter. The layer is held still too, so the stretch of a heavy atom's bond to one of its light atoms can be several times too low. The layer's copies are spectators, and whatever the equation names is added to them. Every structure has that same count, which stay whole on the slab but are arranged anew, and its energy is taken against the layer alone, as its own search arranged it, which needn't be the lowest way. What is added can squeeze the spectators into the rest of a small cell, which can cost more than on a wide face at this coverage. Only a metal atom that is added, bare or in a complex, may bond to spectators, and not if one of its ligands is their like. Any other bond to one counts as another species, and so as another step. Whether such a layer would form, or last at a process's temperature, isn't tested here. Each reactant and product is at its lowest found, in a cell of its own with the whole layer. But Mo((CH3)3CN)2(N(CH3)2)2* was sought by landing the free molecule, so a lower form may lie behind a barrier. A path may pass through such a form, and the values still count from the given one.", "the_layer_alone_in_rev-vdW-DF2": {"copies_by_their_bonds": {"C to 4 Mo; O to 1 Mo": 4, "C to 3 Mo; O to 2 Mo": 4, "C to 4 Mo; O to 2 Mo": 1}}, "search": "The learned potential PET-MAD began 18 scans and 40 guesses with the bonds half made, tried tops in 64 further arrangements of the spectators, and refined the lowest. Another search began from a low pose of Mo((CH3)3CN)2(N(CH3)2)2* that DFT had relaxed, and DFT also tried pulling that apart. DFT tried only the lowest few paths, and a lower one may exist. Moves between sites, of the spectators too, are taken to be faster than the step.", "known_errors": ["Against 15 barriers of small molecules on Ru, Rh, Ir and NiAl, derived from measurements (three are those of functionals that match molecular beams, one of them RPBE), the mean absolute error was 0.41 eV (46% of the mean size) in rev-vdW-DF2, 0.50 (55%) in r²SCAN+rVV10, 0.35 (39%) in optB88-vdW and 0.16 (18%) in RPBE. On average rev-vdW-DF2 put the 7 from the gas 0.56 eV (77%) too low, the 5 splittings on the surface 0.29 eV (31%) too low and the 3 recombinations 0.28 eV (22%) too high. In rev-vdW-DF2, 29 differences between them of over 0.2 eV (0.87 on average) were 58% off, and 86% had the right sign. So rev-vdW-DF2 missed our pass mark (0.2 eV and 25%, with differences under 50% off and 85% right in sign). RPBE met it. Trends between faces are barely tested. No measured case had a halogen, a precursor or a large ligand, or was on Mo or a silicide.", "In all 26 whole reactions that were checked against tabulated enthalpies (of metal halides, carbonyls and RuO₄), all four methods put the way from the gaseous precursor to the film too far uphill, by a mean 1.6 to 1.9 eV a molecule (47% to 57% of the mean size). Their spread doesn't show this error, and how it's shared among the steps is unknown.", "That check is of clean faces. Among spectators only two values were checked, water's binding among O on Ru and CO's barrier to burning among O on Rh (with 0.44 of a layer, against the measured 0.5), and the mean absolute error was 0.18 eV (20% of the mean size) in rev-vdW-DF2, 0.33 (37%) in r²SCAN+rVV10, 0.18 (21%) in optB88-vdW and 0.27 (30%) in RPBE. These are too few for a pass.", "A lower arrangement may exist. A fragment that is no step's reactant has seldom had such a start.", "Of 161 random states and tops on covered faces, a search twice as long from another seed found one lower by over 0.1 eV for 29 (18%), by 1.12 eV at most, and only a higher one for 25. It found one for 1 of the 2 that had none.", "In 14 random cases with no spin in the narrower cells, VASP's r²SCAN+rVV10 gave the saddles' heights over their two ends within 0.008 eV of this program's on average (1.0% of their mean size), and 0.04 eV at worst."], "outcome": "The top is a saddle that was converged on DFT's forces, with a negative curvature along its mode. DFT relaxations from its two sides gave the structures before and after it. Those could stop at 0.05 eV/Å, so either may be a shelf and no true minimum.", "top_above_the_reactants_eV": {"covered": {"rev-vdW-DF2": 0.45, "r²SCAN+rVV10": 0.38, "optB88-vdW": 0.4, "RPBE": 0.34, "range": "0.11 eV, 28% of their mean size (0.07 eV without RPBE)"}, "clean": {"rev-vdW-DF2": 0.54, "r²SCAN+rVV10": 0.57, "optB88-vdW": 0.64, "RPBE": 0.61}}, "top_above_the_free_molecule_eV": {"covered": {"rev-vdW-DF2": -2.84, "r²SCAN+rVV10": -3.39, "optB88-vdW": -3.11, "RPBE": 1.82, "range": "5.21 eV, 187% of their mean size (0.55 eV without RPBE)", "signs": "differ, but only by RPBE's"}, "clean": {"rev-vdW-DF2": -4.43, "r²SCAN+rVV10": -5.14, "optB88-vdW": -4.33, "RPBE": -0.12}}, "rise_of_the_top_from_the_clean_face_eV": {"rev-vdW-DF2": 1.59, "r²SCAN+rVV10": 1.75, "optB88-vdW": 1.21, "RPBE": 1.95, "range": "0.74 eV, 46% of their mean size (0.54 eV without RPBE)", "signs": "agree"}, "entrance": "PET-MAD pressed the molecule through the layer onto the slab and lifted it off in several ways, and DFT relaxed only the highest point of the lowest one or two, with the height of its centre held and springs that keep its bonds from stretching far, which can raise it. A point whose layer then moved by over 0.8 Å is passed over, so the easiest way in may be lower. It lay 3.2 Å from the slab, and at -0.66 eV against the free molecule in rev-vdW-DF2. So no clear barrier over the gas was seen, but the potential may hide one further in.", "rates": {"about": "By transition-state theory, at kT/h over the highest in free energy of the top and the two sides, with no tunnelling, diffusion or count of equivalent paths. Where two fragments meet, a constant is per site, and is to be multiplied by both coverages. The adsorbate's atoms vibrate harmonically on a rigid slab, with imaginary modes and those under 50 cm⁻¹ raised to that, which understates the entropy of what is loosely bound. They leave out the layer's own vibrations and the entropy of its arrangements. The products apart have no energy here, so no rise to them is counted.", "°C": [200, 300, 400], "forward": {"rev-vdW-DF2_zero_point_change_to_the_top_eV": -0.17, "rev-vdW-DF2_prefactor_over_the_top_at_300_°C_per_s": "4.7e+12", "log10_rate_constant_per_s": {"rev-vdW-DF2": [9.7, 10.2, 10.6], "r²SCAN+rVV10": [10.4, 10.9, 11.2], "optB88-vdW": [10.1, 10.6, 11.0], "RPBE": [10.8, 11.2, 11.5], "range": [1.1, 1.0, 0.9], "range_without_RPBE": [0.7, 0.7, 0.6]}}, "from_the_gas": {"about": "Of an ideal gas that is trapped at every collision, and then either leaves or takes this step, on 15 sites a nm². It assumes a free way to where the path begins, which may be a ready hole in the layer, so the real chance may be orders of magnitude lower.", "collisions_per_site_and_s_at_10_Pa": [4500.0, 4100.0, 3700.0], "log10_chance_per_collision_if_the_way_in_is_free": {"rev-vdW-DF2": [0.0, 0.0, 0.0], "r²SCAN+rVV10": [0.0, 0.0, 0.0], "optB88-vdW": [0.0, 0.0, 0.0], "RPBE": [-30.3, -27.0, -24.7], "range": [30.3, 27.0, 24.7], "range_without_RPBE": [0.0, 0.0, 0.0]}}}, "in_rev-vdW-DF2": {"apart": {"Mo((CH3)3CN)2(N(CH3)2)2*": "Mo to 3 Mo; N to 2 Mo (×2); N to 1 Mo"}, "along_the_path": {"before": {"eV_against_the_top_on_the_structures_mesh": -0.1, "parting_C30–H33_Å": 1.19, "bonded": "Mo to 4 Mo; N to 2 Mo (×2); H to 1 Mo"}, "top": {"eV_against_the_top_on_the_structures_mesh": 0.0, "parting_C30–H33_Å": 1.52, "bonded": "Mo to 4 Mo; N to 2 Mo (×2); H to 2 Mo"}, "after": {"eV_against_the_top_on_the_structures_mesh": -0.24, "parting_C30–H33_Å": 2.49, "bonded": "Mo to 4 Mo; N to 2 Mo (×2); H to 3 Mo"}}, "at_the_top": {"bonds_to_the_slab_Å": {"Mo1–Mo(s)": [2.56, 2.66, 3.3, 3.38], "N15–Mo(s)": [2.05, 2.23], "N29–Mo(s)": [2.11, 2.19], "H33–Mo(s)": [1.95, 2.14]}, "own_bonds_Å": {"C2–C6": 1.53, "C6–C7": 1.54, "C6–C11": 1.53, "Mo1–N15": 2.1, "C6–N15": 1.53, "C16–C20": 1.54, "C20–C21": 1.54, "C20–C25": 1.53, "Mo1–N29": 2.17, "C20–N29": 1.53, "Mo1–N34": 2.2, "C30–N34": 1.34, "N34–C35": 1.46, "Mo1–N43": 2.01, "C39–N43": 1.46, "N43–C44": 1.46}, "bader_charge_e": -1.1, "bader_charges_e": {"Mo1": 1.31, "C2": 0.03, "C6": 0.3, "C7": 0.02, "C11": 0.01, "N15": -1.16, "C16": 0.01, "C20": 0.3, "C21": -0.02, "C25": 0.01, "N29": -1.18, "C30": 0.47, "N34": -1.14, "C35": 0.31, "C39": 0.33, "N43": -1.02, "C44": 0.32}, "work_function_eV": {"the_layer_alone": 5.38, "with_it": 4.17}, "wavenumbers_cm-1": "663i 65 70 80 95 104 115 128 133 139 153 155 159 170 177 194 208 212 221 230 236 241 247 251 258 266 270 278 284 300 313 321 331 336 361 383 391 399 408 424 447 466 507 510 524 530 530 550 583 683 735 765 822 838 877 877 902 904 907 921 924 939 976 991 997 1002 1008 1017 1041 1066 1078 1093 1113 1126 1135 1145 1185 1189 1200 1202 1205 1213 1256 1332 1339 1344 1351 1352 1367 1371 1372 1377 1383 1392 1396 1405 1410 1411 1413 1414 1420 1423 1432 1434 1435 1441 1446 1448 1454 1460 1464 1471 2701 2870 2875 2892 2905 2918 2921 2930 2937 2951 2954 2955 2956 2968 2968 2983 2997 3009 3013 3026 3038 3050 3056 3062 3072 3073 3077 3089 3128", "to_the_nearest_spectators_Å": ["H12–O(l) 2.11", "H31–O(l) 2.22", "H24–O(l) 2.37"], "structure_Å": "Mo1 0.00 0.00 1.59; C2 -0.53 2.72 4.04; H3 -0.10 1.80 4.46; H4 -1.61 2.62 3.95; H5 -0.33 3.53 4.77; C6 0.16 3.11 2.73; C7 1.65 3.28 3.10; H8 2.31 3.26 2.22; H9 1.80 4.25 3.59; H10 1.97 2.49 3.78; C11 -0.42 4.46 2.29; H12 -1.52 4.42 2.25; H13 -0.12 5.25 2.98; H14 -0.07 4.75 1.28; N15 0.03 2.11 1.59; C16 -3.64 1.60 2.74; H17 -4.38 1.75 1.93; H18 -4.16 1.74 3.70; H19 -2.89 2.39 2.62; C20 -3.02 0.20 2.66; C21 -4.20 -0.79 2.59; H22 -4.87 -0.65 3.45; H23 -3.91 -1.84 2.53; H24 -4.87 -0.54 1.72; C25 -2.24 -0.17 3.93; H26 -2.84 0.06 4.82; H27 -1.30 0.40 4.00; H28 -2.00 -1.24 3.95; N29 -2.16 0.10 1.41; C30 0.95 -2.89 2.29; H31 1.91 -2.39 2.33; H32 0.84 -3.80 2.90; H33 1.12 -3.74 1.03; N34 -0.14 -2.14 2.08; C35 -1.34 -2.97 2.13; H36 -2.22 -2.41 1.81; H37 -1.22 -3.81 1.43; H38 -1.51 -3.40 3.14; C39 2.98 0.47 2.63; H40 3.10 1.06 1.71; H41 3.70 -0.37 2.59; H42 3.28 1.10 3.49; N43 1.63 -0.04 2.77; C44 1.47 -0.55 4.13; H45 1.61 0.26 4.87; H46 0.48 -1.01 4.29; H47 2.24 -1.32 4.35; Mo(s) -1.53 -1.54 -1.01; Mo(s) 0.86 -0.28 -0.81; Mo(s) -1.41 1.58 -0.03; Mo(s) 1.07 2.63 -0.09; Mo(s) -3.57 -0.16 -0.14; Mo(s) 0.59 -5.41 -0.18; Mo(s) 2.72 -3.94 -0.06; O(l) -3.11 4.14 0.88; O(l) 3.47 -1.80 0.86; O(l) -7.02 0.26 1.13"}}, "notes": ["In RPBE the reactant lies above the free molecule at this structure, so barriers and rates from that state mean little there."], "doubts": ["Some of these results are doubtful; see the notes after them."], "notes_on_the_results": {"doubts": ["In rev-vdW-DF2 3 of 7 starts of Mo((CH3)3CN)2(N(CH3)2)2* on the clean face didn't stay as they were. The lowest of those became Mo((CH3)3CN)2(N(CH3)2)* + N(CH3)2*, 1.67 eV below the given state, which may be short-lived."]}, "run_times": ["a search for a fragment's layers with the learned potential PET-MAD (161 atoms): 7,889 s on 16 vCPUs (Intel Xeon).", "anneals by molecular dynamics, and relaxations with a learned potential, and not DFT (117 atoms): 109 s on one shared H100.", "relaxations with a learned potential, and not DFT (117 atoms): 2 s on one shared H100.", "rev-vdW-DF2 relaxation of a slab in our DFT code, 4 runs (117 atoms): 179 to 1,000 s each on 16 vCPUs (AMD EPYC, Intel Xeon).", "rev-vdW-DF2 single point on a slab in our DFT code, with a search for lower electronic states, 4 runs (117 to 164 atoms): 89 to 2,268 s each on 16 vCPUs (AMD EPYC, Intel Xeon).", "a search for a fragment's poses with the learned potential PET-MAD (146 atoms): 4,624 s on 16 vCPUs (Intel Xeon).", "a search for a step's saddles with the learned potential PET-MAD, 3 runs (146 to 164 atoms): 1,628 to 3,186 s each on 16 vCPUs (AMD EPYC, Intel Xeon).", "a search for a fragment's poses among spectators with the learned potential PET-MAD (164 atoms): 2,871 s on 16 vCPUs (AMD EPYC).", "rev-vdW-DF2 search for a saddle and its ends in our DFT code, with the learned potential PET-MAD choosing the steps, 3 runs (164 atoms): 1,852 to 4,147 s each on 16 vCPUs (AMD EPYC, Intel Xeon).", "r²SCAN+rVV10 single point on a slab in our DFT code, with a search for lower electronic states, 2 runs (117 to 164 atoms): 290 to 356 s each on 16 vCPUs (AMD EPYC).", "optB88-vdW single point on a slab in our DFT code, with a search for lower electronic states, 2 runs (117 to 164 atoms): 84 to 94 s each on 16 vCPUs (AMD EPYC).", "RPBE single point on a slab in our DFT code, with a search for lower electronic states, 2 runs (117 to 164 atoms): 67 to 81 s each on 16 vCPUs (AMD EPYC, Intel Xeon).", "rev-vdW-DF2 force constants of an adsorbate by finite differences in our DFT code, 8 runs (164 atoms): 1,242 to 1,819 s each on 16 vCPUs (AMD EPYC)."]}